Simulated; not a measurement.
{"film": "amorphous Ga–Sn–Zn oxide (Ga:Sn:Zn = 1:2:4)", "defect": "an oxygen vacancy", "series": "Oxygen vacancies in amorphous Ga–Sn–Zn oxide (Ga:Sn:Zn = 1:2:4), from site to site", "method": "Plane-wave PAW DFT in our DFT code, at the one k-point (¼, ¼, ¼) and at the film's own fixed lattice. r²SCAN found the structures, with the middle of a smooth cutoff at 330 eV in the searches and then at 540 eV. HSE06, DD-PBE0 and HISS are single points at those structures, at 510 eV. DD-PBE0 has 1/ε∞ = 0.275 of exact exchange, by the film's calculated ε∞, and HISS is a double range-separated hybrid. An even number of electrons was relaxed without spin, and then tested for a lower magnetic state in r²SCAN, but in the hybrids only at saddles with a narrow gap. \"HSE06, relaxed\" is no single point, but has each structure converged again in HSE06. At each charge DFT relaxed starting structures about the site, and for a full shell that stayed there a learned potential proposed more. The lowest form at the site was taken, which needn't be the lowest in the cell. Where hops were searched, it then settled, step by step, into any lower minimum that it reaches with its electrons kept, either over less than 0.2 eV or, if that minimum is no hop away, by a way no higher than its lowest hop. Values are for the settled form unless they say otherwise. A vacancy lies at that O site of the perfect film which is left over when all O are matched to those by the least movement, so it can move while trapped electrons stay on some of the same metals. An ionised one often settles at another site, and its main level then includes that move. Annealing, which wasn't done, would let an ionised one find lower sites and the glass close up further about it, and so raise its levels. Where no other start held two electrons, some moved metals or an O by 1 to 3 Å to make room for them, and how fast such a form arises is unknown. A formation energy has the Fermi level at the conduction edge, counts O from ½O₂ and H from ½H₂ at rest, and has Kumagai and Oba's correction for a charge's images. A level (q/q′) is the Fermi level at which those charges tie. Levels are counted from the same method's conduction edge in the perfect cell, with its atoms at rest, so a negative one is in the gap and a positive one in the band. That edge is at Γ, from a 2×2×2 mesh. Electrons that spread over more than a quarter of the atoms are the band's, and give no value. Atoms' shares and charges, lengths and harmonic wavenumbers are r²SCAN's. A free energy adds the ideal gas and three modes for each atom that comes or goes, and no other change in the film's vibrations or edges. To see whether the glass itself had relaxed, each full shell's form was undone, with any missing O put back in the best of up to 25 holes. A form one hop away wasn't, and may include such a gain. It's the end of one of the lowest few hops, and others may end lower. A metal counts as bonded to O and to H within 2.35 and 2.2 Å for Ga, 2.6 and 2.35 Å for Sn and 2.5 and 2.25 Å for Zn. A bond to O is broken or made if it passes that by 0.15 Å on both sides. Coordinates are in Å from the O, the vacant site, the H or the middle of two H.", "film's_making": "The film is modelled by 6 cubic and periodic cells of 165 atoms, with no surface and no hydrogen of their own. They're fully oxidised (Ga at +3, Sn at +4, Zn at +2), so no cation dopes them, and they have no carriers. A learned potential cooled each from a melt, at 30 K/ps from 1,900 to 700 K, at no pressure. Its cations began mixed at random, and cells so small can't show whether they would separate. r²SCAN relaxed the cells to zero pressure, though a cube keeps a shear stress, mostly of 1 to 2 GPa, and aged them: it put a vacancy (neutral, and +2) or a proton at each O, or a hydride beside each metal atom, relaxed, undid that and relaxed again, and kept forms that were over 0.04 eV lower with no O–O or metal–metal bond. A wider search can still find lower ones. A sputtered or ALD film isn't made so, and its structure may differ.", "known_errors": "A random sample of defects was repeated, across some tens of amorphous oxides of In or Sn with various other cations. At the same structures, 34 r²SCAN levels differed in VASP by 0.03 eV, and 70 formation energies by 0.05 (root mean squares; 2 and 4% of the gap). From each method's conduction edge, 136 levels lay on average 0.53 eV higher in r²SCAN than in the RPA with G₀W₀'s edge, and 0.38 higher in HSE06 (20 and 14% of G₀W₀'s gap). DD-PBE0's and HISS's differed from the RPA's by 2 and 4% of it (root mean squares), though their gaps are 19 and 23% wider. None of those was a one-electron level, or that of a hydroxyl's own search. The following tests are of the same methods in amorphous In–Ga–Zn oxides, and not in this film. At 34 sites r²SCAN's search was repeated with twice the effort and another seed. Of their 60 forms, 49 kept their energy within 0.05 eV. Seven came out lower, by up to 0.4 eV (about 30% of r²SCAN's gap), and four higher, by up to 0.75. Forms in five compositions were relaxed again in cells eight times as large, in r²SCAN at the lower cutoff and with no new search. Some bare vacancies then gave their electrons to the band, and fell by 0.4 to 1.5 eV (30% of r²SCAN's gap or more), so the small cell can hold forms that a film wouldn't. They were all three neutral ones whose filled level lay within 0.3 eV of the conduction edge, three of 13 from there to 0.7, and seven of nine at +1 within 0.6, but none of 13 deeper forms. With electrons kept at the defect, 39 levels moved by 0.05 eV (root mean square; 4% of that gap), and 81 formation energies by 0.06, but 20 others, in which more than five atoms move over 0.5 Å, by 0.18 (15%). Where the ionised vacancy barely stays at its site, how far it settles depends on the search. ", "lab_check": "Nothing that this method gives for defects in this film has been checked against measurements. Against six measured amorphous oxides with Sn or Mg, HSE06's gaps were on average 31% too narrow, and HISS's and DD-PBE0's 12 and 15% off (root mean squares). What follows is of the same method in oxides of In, Ga and Zn alone. We found no measured thermodynamic level or formation energy of this defect in an amorphous film, so those and their trends with composition are unchecked. In crystalline ZnO, each method makes the vacancy deep, with no stable +1 charge, as is observed. Its filled level's depth there was 32% (1.0 eV) less than its absorption peak's energy in HSE06, which misses our bar of 0.8 eV, and 9 to 11% less in DD-PBE0 and HISS. With no bar set, 53 neutral vacancies' filled levels in amorphous InGaZnO₄ were compared with the mean optical depths of states in two sorts of transistor, which were put down to vacancies only by comparison with DFT. On average HSE06's were 17 and 31% too shallow, DD-PBE0's 36 and 13% too deep, and HISS's within 15%. HSE06's gap of amorphous InGaZnO₄ is 21% under measured ones, and DD-PBE0's and HISS's are 8 to 9% over.", "cell": {"atoms": "Ga10 Sn20 Zn40 O95", "side_Å": 12.68, "film's_density_g/cm³": 5.86}, "site": "cell 6, site 159 (SnZn3), an O that was chosen at random, apart from its cell's others", "that_O_in_the_perfect_film": {"its_metals_(and_how_many_O_each_has)": "Zn at 1.98 Å (4 O), Zn at 2.00 Å (4 O), Sn at 2.08 Å (6 O), Zn at 2.22 Å (5 O)", "Bader_charge_e": -1.28, "electron's_potential_energy_over_the_mean_at_O_eV": -0.29, "atoms_within_3.5_Å_xyz": "O 0.00 0.00 0.00; Zn -1.42 -1.37 0.13; Zn -0.68 1.86 0.24; Sn 1.10 -0.16 -1.76; Zn 1.62 -0.61 1.38; O 2.55 -0.54 -0.29; O -0.69 0.53 -2.73; O -1.21 1.79 2.15; O -2.33 2.01 -0.63; Ga -2.34 0.79 -1.96; O 1.65 1.87 -1.95; O -1.92 -1.39 2.15; O -2.92 -0.76 -1.06; O 1.80 1.61 2.19; O 0.91 -2.26 2.20; O 0.84 -1.91 -2.70; O -1.12 -3.24 0.28"}, "cell's_gap_eV": {"r²SCAN": 1.36, "HSE06": 2.51, "DD-PBE0": 3.46, "HISS": 3.43, "HSE06, relaxed": 2.58}, "calculated_static_permittivity_in_the_correction": 13.1, "charges": [{"charge": "+2", "starting_structures": "29, of which 5 went to another place or bonding", "film's_change": {"furthest_move": "Zn by 1.30 Å", "move_over_0.5_Å": "5 Zn, 6 O and 1 Ga", "bonds_broken": "1 Ga–O and 4 Zn–O", "bonds_made": "2 Ga–O and 8 Zn–O"}, "atoms_within_3.5_Å_xyz": "Sn 1.03 -0.06 -1.82; O 2.36 -0.33 -0.25; O 0.19 -1.82 -1.75; Zn -1.59 -1.99 -1.01; Zn -0.87 2.64 0.04; O -1.11 1.77 1.91; O -0.76 0.69 -2.68; Zn 2.22 -1.19 1.46; O -2.43 1.91 -0.51; O 1.72 1.85 -2.01; Ga -2.45 0.86 -1.96; Ga 0.33 1.40 3.05; O -3.04 -0.77 -1.28; Zn -2.55 0.36 2.22; O 1.98 1.70 2.21; O -1.99 -1.43 2.40; O 1.00 -2.38 2.30", "formation_energy_eV": {"r²SCAN": 3.31, "HSE06": 3.53, "DD-PBE0": 4.37, "HISS": 4.59, "HSE06, relaxed": 3.62}, "of_which_the_images'_correction_in_r²SCAN_eV": 0.4, "a_lower_form_one_hop_away": {"hop": "the vacancy moves", "barrier_in_r²SCAN_eV": 0.29, "formation_energy_eV": {"r²SCAN": 2.51, "HSE06": 2.72, "DD-PBE0": 3.54, "HISS": 3.75, "HSE06, relaxed": 2.82}}}, {"charge": "+1", "starting_structures": "8", "trapped_electrons": {"of_the_highest_filled_level": "Sn with 5 O has 24% (and gains 0.47 e), Zn with 3 O has 10% (and gains 0.11 e)", "closest_of_those_metals": "Sn–Zn at 3.28 Å, against 3.35 in the perfect film"}, "film's_change": {"furthest_move": "Zn by 1.29 Å", "move_over_0.5_Å": "5 Zn, 6 O and 1 Ga", "bonds_broken": "1 Ga–O and 3 Zn–O", "bonds_made": "2 Ga–O and 7 Zn–O"}, "trapped_electrons'_Kohn–Sham_level_eV": {"r²SCAN": -0.31, "HSE06": -0.81, "DD-PBE0": -1.63, "HISS": -1.31, "HSE06, relaxed": -0.95}, "formation_energy_eV": {"r²SCAN": 3.39, "HSE06": 3.43, "DD-PBE0": 3.88, "HISS": 4.19, "HSE06, relaxed": 3.48}, "of_which_the_images'_correction_in_r²SCAN_eV": 0.09}, {"charge": "0", "starting_structures": "39", "trapped_electrons": {"of_the_highest_filled_level": "Zn with 3 O has 19% (and gains 0.37 e), Sn with 5 O has 19% (and gains 0.73 e)", "closest_of_those_metals": "Zn–Sn at 2.66 Å, against 3.35 in the perfect film"}, "film's_change": {"furthest_move": "Zn by 1.27 Å", "move_over_0.5_Å": "3 Zn, 3 O and 1 Sn", "bonds_broken": "1 Ga–O and 3 Zn–O", "bonds_made": "1 Ga–O and 5 Zn–O"}, "atoms_within_3.5_Å_xyz": "Sn 0.84 0.20 -1.47; Zn -0.55 1.89 0.04; O 0.24 -1.73 -1.77; O 2.48 -0.25 -0.12; Zn -1.51 -1.91 -1.03; O -1.13 1.73 1.98; Zn 2.23 -1.15 1.51; O -0.86 0.66 -2.88; O -2.35 2.05 -0.60; Ga -2.43 0.93 -2.01; O -3.02 -0.71 -1.23; Zn -2.57 0.33 2.21; Ga 0.32 1.38 3.12; O 1.62 2.12 -2.16; O 0.99 -2.38 2.29; O 1.96 1.68 2.30; O -1.23 -3.24 0.33", "trapped_electrons'_Kohn–Sham_level_eV": {"r²SCAN": -0.49, "HSE06": -1.09, "DD-PBE0": -1.92, "HISS": -1.6, "HSE06, relaxed": -1.16}, "formation_energy_eV": {"r²SCAN": 3.3, "HSE06": 3.09, "DD-PBE0": 3.13, "HISS": 3.45, "HSE06, relaxed": 3.1}}], "level_(+2/0)_from_the_conduction_edge_eV": {"r²SCAN": 0.0, "HSE06": -0.22, "DD-PBE0": -0.62, "HISS": -0.57, "HSE06, relaxed": -0.26}, "that_level_with_the_lower_forms_one_hop_away_eV": {"r²SCAN": 0.39, "HSE06": 0.18, "DD-PBE0": -0.21, "HISS": -0.15, "HSE06, relaxed": 0.14}, "stable_charge_at_the_conduction_edge,_before_any_hop": {"r²SCAN": "0", "HSE06": "0", "DD-PBE0": "0", "HISS": "0", "HSE06, relaxed": "0"}, "those_methods_agree_on_it": true, "levels_with_every_charge_at_the_chosen_site_eV": {"(+2/+1)": {"r²SCAN": 0.09, "HSE06": -0.1, "DD-PBE0": -0.49, "HISS": -0.4, "HSE06, relaxed": -0.14}, "(+1/0)": {"r²SCAN": -0.09, "HSE06": -0.35, "DD-PBE0": -0.75, "HISS": -0.74, "HSE06, relaxed": -0.38}}, "correlation_energy_U_there,_the_second_electron's_level_less_the_first's_eV": {"r²SCAN": -0.18, "HSE06": -0.25, "DD-PBE0": -0.27, "HISS": -0.33, "HSE06, relaxed": -0.24}, "notes": ["At charge +1, in r²SCAN, the highest filled level lies over the conduction edge or within 0.6 eV of it, so in a larger cell the band may take its electrons.", "In r²SCAN, HSE06 and relaxed HSE06, the other charge is the stable one after that hop."], "note_on_the_runs": "A run of rough relaxations has up to four, with the time of all and the steps of the longest.", "run_times": ["rough r²SCAN relaxations of a search, in our DFT code, 41 runs (164 to 165 atoms): 55 to 1,633 s each on 4 vCPUs (AMD EPYC, Intel Xeon).", "relaxations with a learned potential, and not DFT, 2 runs (164 atoms): 6 to 8 s each on one shared H100.", "r²SCAN relaxation and single point, in our DFT code, 6 runs (164 to 165 atoms): 180 to 679 s each on 8 vCPUs (AMD EPYC, Intel Xeon).", "single points in HSE06, DD-PBE0, HISS, with the search for lower states, in our DFT code, 4 runs (164 to 165 atoms): 606 to 4,115 s each on 16 vCPUs (AMD EPYC, Intel Xeon).", "HSE06 relaxation and single point, in our DFT code, 4 runs (164 to 165 atoms): 485 to 1,732 s each on 16 vCPUs (AMD EPYC, Intel Xeon).", "the molecule O₂ in each method, in our DFT code (2 atoms): 256 s on 8 vCPUs (AMD EPYC).", "r²SCAN force constants by finite differences, in our DFT code (165 atoms): 263 s on 8 vCPUs (Intel Xeon).", "single points in r²SCAN, HSE06, DD-PBE0, HISS, with the search for lower states, in our DFT code (165 atoms): 2,786 s on 32 vCPUs (AMD EPYC).", "single points in HSE06, with the search for lower states, in our DFT code (165 atoms): 42 s on one H100."]}